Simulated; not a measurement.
{"material": "amorphous As₂₀Se₈₀", "family": "selector and phase-change alloys", "design": {"base": "Se", "second": "As", "second_percent": 20, "third": null, "third_percent": 0, "fourth": null, "fourth_percent": 0}, "nominal_atomic_percent": {"As": 20.0, "Se": 80.0}, "method": "One cell of this glass, which learned potentials quenched from the melt and DFT then relaxed. One cell's values scatter about the glass's. The melts were cooled under a load, which was chosen to bring six trial glasses near their measured densities. So fast a quench leaves more disorder than a real glass has, and the composition may really crystallise or unmix. VASP then calculated the cells in r²SCAN+rVV10 at one k-point, without spin. A cell counts as relaxed if no force is over 0.15 eV/Å. A learned potential proposes how the ions follow a strain or a field, and directions in which it slides are pinned. That can leave one cell's modulus a fifth too high. The moduli are Voigt's averages, an upper bound. Neighbours are counted within 0.4 Å of the sum of their covalent radii but not across four-membered rings, and their means are over the atoms. The mean bond length averages each kind of bond's median. The formation energy is from the elements' crystals and molecules, whose runs had their own cutoff and k-meshes, with no correction. The electrons' responses are plain r²SCAN's. The spectrum is of independent electrons on a finer mesh, with the empty bands raised by HSE06's shift. Tauc's line is fitted where α is 100,000 to 400,000 per cm. The index is at 1550 nm, from that spectrum alone. The index leaves out the defects' absorption, below the Tauc gap or under 0.25 eV in r²SCAN. A nearly gapless cell's index can be a fifth from the others'.", "check_against_measurements": {"summary": "Against measurements on chalcogenide films and glasses, this method's mean error, and its root-mean-square error in a change, were: density 3% low and 4% (32 cases, and 1 with no value); Young's modulus 14% low and 20% (32 cases); index 7% high and 11% (18 cases); dielectric constant κ 4% high and 24% (8 cases, and 2 with no value); Tauc gap 22% low and 29% (27 cases). Over amorphous materials of all sorts, they were 1% high and 2% for 50 bond lengths, and 1% high and 13% for 53 coordination numbers. Between like materials the Tauc gap did no better than predicting no change. There were too few cases to judge dielectric constant κ. No formation energy or thermal conductivity was compared.", "properties": {"density": {"bar": "met", "least_change_taken_as_resolved": "10%"}, "Young's modulus": {"bar": "missed, with an error in a change of 20%, against a bar of 13% and 44% for predicting no change", "least_change_taken_as_resolved": "22%"}, "refractive index": {"bar": "missed, with an error in a change of 11%, against a bar of 3.5% and 22% for predicting no change", "least_change_taken_as_resolved": "13%"}, "mean bond length": {"bar": "missed, with an error in a change of 2.7% among films, against a bar of 2% and 22% for predicting no change", "least_change_taken_as_resolved": "4%"}, "mean coordination number": {"bar": "missed, with an error in a change of 13% (15% among films), against a bar of 10% and 69% for predicting no change", "least_change_taken_as_resolved": "17%"}}, "failed": {"Tauc gap, between like materials": "an error in a change of 29%, against a bar of 9% and 24% for predicting no change"}}, "atoms_in_the_cell": {"As": 20, "Se": 80}, "density_g_per_cm3": 4.29, "youngs_modulus_gpa": 12.957, "mean_coordination": 2.2, "mean_bond_length_angstrom": 2.391, "formation_energy_ev_per_atom": 0.034, "bulk_modulus_gpa": 11.021, "shear_modulus_gpa": 4.968, "failures": [], "structure_from_the_learned_potential": {"cubic_cell_side_angstrom": 14.478, "positions_angstrom": {"As": [[3.322, 10.617, 9.248], [14.162, 10.669, 8.438], [10.927, 0.962, 12.257], [0.54, 7.151, 8.016], [1.538, 13.769, 8.952], [11.961, 2.19, 7.774], [0.468, 1.105, 5.888], [6.446, 5.213, 9.677], [3.53, 10.919, 1.052], [3.568, 9.202, 12.643], [3.418, 7.232, 4.852], [11.661, 14.012, 5.41], [6.16, 1.067, 12.79], [5.751, 3.589, 6.874], [14.151, 2.146, 10.752], [4.647, 5.512, 1.92], [1.336, 11.69, 4.141], [14.339, 5.192, 1.052], [2.589, 4.006, 5.073], [2.988, 3.929, 11.789]], "Se": [[12.583, 2.715, 12.453], [4.777, 1.609, 1.48], [13.317, 12.477, 12.675], [8.655, 11.97, 10.38], [4.692, 11.75, 4.132], [12.735, 7.391, 8.776], [2.581, 0.419, 4.904], [0.26, 3.44, 5.284], [6.286, 10.13, 4.714], [7.901, 9.608, 7.666], [2.038, 7.438, 12.126], [5.607, 6.426, 3.954], [2.857, 3.864, 14.223], [6.33, 8.511, 10.913], [6.375, 5.949, 0.245], [7.349, 1.756, 7.163], [1.698, 1.502, 7.915], [8.727, 6.448, 12.106], [3.114, 1.564, 11.232], [1.133, 0.849, 12.205], [10.108, 8.515, 14.395], [9.721, 10.852, 6.872], [2.041, 13.686, 2.962], [13.516, 11.711, 3.269], [14.151, 12.993, 7.645], [13.376, 6.114, 13.487], [3.286, 12.587, 7.757], [4.84, 7.009, 9.824], [0.761, 3.074, 0.427], [5.798, 13.822, 4.347], [10.353, 11.191, 2.513], [6.495, 12.322, 13.317], [8.114, 10.912, 12.399], [2.003, 9.899, 2.635], [7.12, 0.823, 10.594], [8.479, 12.823, 6.356], [10.715, 6.505, 0.983], [3.097, 9.068, 7.563], [10.642, 0.364, 8.607], [2.16, 10.961, 13.467], [1.102, 10.842, 10.333], [8.939, 5.996, 2.53], [8.166, 11.246, 1.741], [9.519, 13.509, 4.384], [11.988, 10.631, 9.567], [13.429, 5.437, 7.555], [10.149, 1.935, 0.264], [0.189, 8.035, 13.538], [13.524, 7.447, 4.425], [11.709, 13.742, 13.83], [7.821, 4.084, 0.242], [11.573, 8.705, 4.577], [11.439, 1.93, 5.423], [11.546, 10.144, 0.7], [5.34, 3.454, 2.93], [12.027, 14.131, 10.352], [7.091, 9.358, 2.649], [4.465, 8.796, 0.385], [9.98, 5.469, 4.546], [9.476, 3.512, 10.06], [1.975, 5.764, 3.555], [12.042, 2.026, 1.627], [12.945, 13.974, 3.37], [10.249, 3.92, 7.899], [12.463, 4.267, 2.251], [7.12, 5.501, 7.354], [3.159, 5.743, 6.75], [6.936, 11.529, 8.892], [8.458, 7.898, 10.163], [10.489, 5.081, 11.524], [5.546, 0.292, 7.314], [10.062, 7.417, 5.837], [6.384, 0.043, 2.16], [0.83, 4.318, 10.934], [5.438, 13.959, 9.621], [0.59, 8.464, 5.915], [12.337, 10.482, 11.864], [7.265, 3.191, 12.603], [4.746, 3.605, 9.08], [7.853, 14.191, 13.906]]}}, "structure_relaxed_by_dft": {"cubic_cell_side_angstrom": 14.463, "positions_angstrom": {"As": [[3.902, 10.891, 9.519], [0.334, 10.58, 8.519], [10.777, 0.512, 11.582], [0.411, 7.177, 7.941], [1.923, 13.721, 8.798], [11.908, 2.278, 7.869], [0.744, 1.077, 5.728], [5.971, 5.787, 9.777], [3.425, 10.78, 1.275], [3.128, 9.058, 12.885], [3.284, 7.319, 4.844], [11.9, 14.241, 5.237], [6.201, 1.064, 12.94], [5.772, 3.784, 7.044], [14.222, 1.823, 10.623], [4.596, 5.459, 1.902], [1.35, 12.05, 4.115], [13.763, 4.422, 1.447], [2.566, 4.128, 4.753], [2.736, 3.875, 12.069]], "Se": [[12.478, 2.116, 12.246], [4.927, 1.653, 1.475], [13.188, 12.46, 12.76], [8.795, 12.008, 10.437], [5.043, 11.788, 4.292], [12.645, 7.324, 8.835], [2.905, 0.53, 4.787], [0.327, 3.381, 5.119], [6.811, 10.251, 4.312], [8.187, 9.787, 7.493], [1.48, 7.371, 12.434], [5.442, 6.685, 3.792], [2.353, 3.698, 0.026], [6.729, 9.073, 11.275], [6.209, 6.253, 0.194], [7.488, 2.007, 7.344], [1.96, 1.461, 7.791], [8.693, 6.396, 12.18], [3.222, 1.572, 11.404], [1.241, 0.569, 12.102], [10.333, 8.28, 0.037], [9.999, 11.071, 6.747], [2.365, 13.813, 2.817], [13.67, 12.131, 2.939], [14.463, 12.858, 7.652], [13.154, 5.656, 13.888], [3.626, 12.337, 7.588], [3.87, 7.237, 9.764], [0.42, 2.495, 0.559], [6.01, 13.941, 4.375], [10.611, 11.274, 2.369], [5.915, 12.064, 13.052], [7.784, 10.937, 12.472], [1.881, 9.99, 2.948], [7.144, 0.883, 10.681], [8.708, 12.982, 6.147], [10.543, 6.289, 1.251], [3.908, 8.904, 8.115], [10.692, 0.234, 8.278], [1.961, 10.982, 13.793], [1.635, 10.992, 10.48], [8.606, 6.222, 2.721], [8.533, 11.597, 1.365], [9.777, 13.688, 4.203], [12.603, 10.319, 9.612], [13.387, 5.396, 7.554], [9.643, 2.143, 13.927], [14.387, 7.597, 14.258], [13.389, 7.432, 4.334], [10.994, 13.182, 13.264], [7.622, 4.387, 0.063], [11.307, 8.489, 4.551], [11.685, 2.172, 5.461], [11.831, 9.872, 0.825], [5.614, 3.516, 2.852], [12.096, 13.791, 9.951], [7.219, 9.768, 2.058], [3.904, 8.495, 0.655], [9.455, 5.331, 4.669], [9.253, 3.549, 10.061], [1.801, 6.019, 3.425], [11.262, 1.321, 1.078], [13.177, 14.41, 3.178], [10.149, 3.98, 7.958], [11.708, 3.329, 2.206], [6.88, 5.927, 7.572], [3.057, 5.647, 6.613], [7.216, 11.626, 8.815], [8.536, 8.004, 10.345], [10.42, 5.005, 11.545], [5.732, 0.484, 7.312], [10.04, 7.223, 6.027], [6.595, 0.156, 2.158], [0.686, 4.089, 10.945], [5.541, 14.046, 9.641], [0.255, 8.575, 5.884], [12.956, 10.28, 11.92], [6.877, 3.363, 12.521], [4.81, 3.728, 9.255], [8.211, 0.236, 14.047]]}}, "run_times": ["melt and quench on a learned NEP in LAMMPS, and an anneal on PET-MAD-S 1.6, 6 runs (100 atoms): 1,060 to 1,112 s each on 4 vCPUs (AMD EPYC).", "r²SCAN+rVV10 relaxation in VASP, 6 runs (100 atoms): 702 to 1,807 s each on 16 vCPUs (AMD EPYC).", "r²SCAN response to a field in VASP, 4 runs (100 atoms): 1,516 to 2,771 s each on 16 vCPUs (AMD EPYC).", "r²SCAN+rVV10 force constants in VASP, 4 runs (100 atoms): 641 to 797 s each on 16 vCPUs (AMD EPYC, Intel Xeon).", "r²SCAN+rVV10 elastic constants in VASP, 6 runs (100 atoms): 670 to 1,295 s each on 16 vCPUs (AMD EPYC, Intel Xeon).", "HSE06 levels in VASP, 4 runs (100 atoms): 217 to 262 s each on 16 vCPUs (AMD EPYC).", "r²SCAN optical spectrum in VASP, 4 runs (100 atoms): 428 to 888 s each on 16 vCPUs (AMD EPYC)."]}